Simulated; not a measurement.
{"material": "amorphous Sn₅₂Ga₂₄Zn₂₄ oxide", "nominal_atomic_percent": {"Ga": 9.09, "O": 62.12, "Sn": 19.7, "Zn": 9.09}, "how_its_cells_were_made": "The learned potential PET-MAD-S 1.6 cooled 6 melts of about 100 atoms (starting temperature 3000 to 3800 K) at 67 to 83 K/ps, with its pressure corrected to DFT's, to 45% of their starting temperature, and then to 300 K in a few ps. VASP, in r²SCAN+rVV10 without spin, then relaxed each glass's atoms and volume at 0 K. Springs kept the hot anions from pairing. So fast a quench leaves more disorder than a real glass has, and the composition may really crystallise or unmix.", "cell": "Number 3 of 6. One cell's values scatter about the glass's.", "atoms_in_the_cell": {"Ga": 10, "O": 62, "Sn": 19, "Zn": 9}, "structure": {"method": "A learned potential's quench, last relaxed in r²SCAN+rVV10 by our DFT code.", "cubic_cell_side_angstrom": 10.732, "positions_angstrom": {"Ga": [[8.1, 0.14, 6.4], [5.41, 0.27, 4.38], [9.58, 5.62, 7.83], [10.35, 0.02, 4.37], [3.47, 10.26, 8.67], [8.29, 6.31, 5.14], [6.98, 10.24, 1.28], [2.14, 9.04, 3.73], [0.4, 7.82, 8.46], [9.13, 5.6, 10.71]], "O": [[9.61, 3.84, 0.38], [0.79, 2.01, 6.6], [4.27, 8.66, 8.04], [0.77, 3.6, 3.27], [8.11, 10.44, 10.44], [7.86, 8.42, 1.33], [1.89, 6.04, 3.42], [6.64, 3.35, 1.88], [10.31, 9.43, 8.59], [5.88, 8.33, 5.6], [1.61, 4.57, 0.54], [2.44, 8.11, 5.33], [1.96, 7.57, 9.37], [3.23, 1.24, 1.85], [4.45, 6.45, 10.57], [1.5, 0.06, 4.32], [5.43, 6.39, 7.62], [2.84, 2.33, 4.34], [9.04, 4.17, 6.52], [0.16, 4.26, 8.61], [4.33, 9.53, 3.48], [5.45, 8.98, 0.83], [8.31, 6.93, 6.88], [0.51, 1.65, 1.27], [4.25, 0.06, 5.82], [7.07, 0.97, 5.19], [2.36, 8.96, 1.93], [1.23, 4.53, 5.7], [10.03, 6.45, 1.5], [8.82, 1.44, 7.51], [5.55, 0.71, 0.86], [8.14, 7.69, 3.9], [3.88, 4.13, 2.38], [10.41, 9.12, 0.56], [8.25, 4.89, 8.94], [7.46, 5.63, 0.76], [4.58, 3.42, 10.59], [8.2, 1.28, 1.66], [10.46, 1.31, 9.65], [0.31, 8.26, 3.87], [9.71, 10.19, 2.76], [3.79, 5.31, 5.28], [8.38, 3.89, 3.68], [7.03, 7.84, 9.46], [6.77, 10.11, 3.19], [9.81, 6.86, 9.41], [2.87, 10.06, 10.35], [9.95, 5.77, 4.57], [4.81, 0.79, 8.72], [7.08, 2.3, 9.54], [9.6, 1.74, 4.35], [2.03, 10.62, 7.5], [6.67, 5.47, 4.9], [5.73, 6.7, 2.49], [5.55, 1.89, 3.54], [3.28, 4.96, 8.2], [7.16, 9.91, 7.64], [5.97, 3.45, 7.43], [9.83, 10.24, 6.06], [2.23, 2.57, 9.18], [0.32, 6.71, 7.01], [3.45, 2.72, 6.92]], "Sn": [[1.73, 3.76, 7.52], [4.84, 2.46, 1.69], [6.69, 7.98, 7.5], [0.95, 6.7, 5.09], [0.63, 3.05, 10.42], [5.36, 4.93, 6.26], [2.69, 4.28, 3.99], [10.11, 3.69, 4.77], [3.92, 10.15, 1.36], [9.84, 0.36, 0.77], [6.18, 8.25, 3.6], [6.26, 7.18, 0.51], [7.65, 2.05, 3.46], [10.72, 0.5, 7.81], [7.96, 3.19, 8.0], [3.73, 6.81, 8.77], [2.57, 1.14, 5.9], [4.34, 2.73, 8.78], [9.57, 8.17, 2.41]], "Zn": [[0.61, 5.22, 2.07], [6.93, 5.08, 2.72], [1.53, 8.73, 0.2], [4.03, 8.84, 6.04], [8.83, 8.66, 9.91], [7.85, 2.98, 0.44], [6.72, 0.42, 9.21], [3.48, 4.92, 0.61], [1.63, 1.73, 2.83]]}}, "density": {"method": "The volume that VASP's r²SCAN+rVV10 gave after the learned potential's quench.", "known_error": "It was 4% from the measured density (root mean square) in 45 oxide glasses and dense films.", "g_per_cm3": 6.09}, "thermal_conductivity": {"method": "Calculated by the harmonic theory of Allen and Feldman, in r²SCAN+rVV10 without spin, by our plane-wave PAW DFT code. That relaxed the cell's atoms again at its volume, to 0.003 eV/Å, and found its force constants by perturbation theory, at 500 eV and Γ. They were interpolated to 4×4×4 wavevectors, with the long-ranged forces of the Born charges. A mode's diffusivity sums its couplings to the others by the heat flux, and we gave that sum's delta function a Gaussian's standard deviation of 1 meV, which is four spacings of the lower half of the modes. The modes have Bose–Einstein statistics, and the structure is frozen at every temperature. Anharmonicity, the long free paths of sound waves, any electrons' heat and a film's interfaces are left out.", "known_error": "It usually reads low, and it failed its check on films. For about 55 bulk oxide glasses at room temperature, it gave a median 0.8 of the measured value, and 0.65 to 1.1 for eight in ten. About a quarter of those were measured as diffusivities, which we multiplied by our own heat capacities. For 19 oxide and nitride films the median was 0.8 too, but that range was 0.5 to 1.6, and it predicted the changes between one laboratory's films no better than assuming none. In–Zn and In–Ga–Zn oxides read 0.45 to 0.75, and no oxide of Hf or Zr could be checked. Other temperatures are nearly unchecked, and the cold values can be much lower still, as Si₃N₄'s was at 100 K.", "at_300_k_w_per_m_k": 0.824, "along_x_y_and_z_at_300_k_w_per_m_k": [0.827, 0.817, 0.826], "by_temperature_w_per_m_k": {"100 K": 0.451, "150 K": 0.601, "200 K": 0.703, "250 K": 0.774, "300 K": 0.824, "400 K": 0.885, "500 K": 0.918, "600 K": 0.938}}, "dielectric_response": {"method": "Perturbation theory in r²SCAN+rVV10 by our DFT code, on a shifted 2×2×2 mesh, with the ions' part from the harmonic modes at Γ. One soft mode can dominate that part in a cell.", "known_error": "These weren't themselves checked against measurements. In 356 oxide cells both constants were a median 2% above those of a method in VASP, whose static constant erred by about 25% against measured oxides. That one was 1.6 to 1.8 times too high for five of nine films with much La or Zr, and only 0.4 to 0.6 of the four highest measured constants, those of Nb₂O₅, SrTa₂O₆, LaLuO₃ and a bismuth borate.", "electronic_dielectric_constant": 4.09, "static_dielectric_constant": 13.7, "mean_born_charges_e": {"Ga": 3.03, "O": -2.05, "Sn": 4.03, "Zn": 2.24}}, "run_times": ["r²SCAN+rVV10 relaxation, perturbation theory with a field and Allen–Feldman sums in our DFT code (100 atoms): 581 s on 16 vCPUs (AMD EPYC)."]}